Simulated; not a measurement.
{"formula": "Ni2PtCu5", "space_group": "I4/mmm", "property": "magnetic moments under pressure", "method": {"name": "r²SCAN, from cells of slightly less and more volume with the shape and atoms relaxed, at 0 K", "program": "dft", "known_error": "In our tests of r²SCAN on three strongly magnetic metals, the net moment's fall with pressure was within 12% of the measured one in two of them, but three times too small in YFe₂, and in 29 crystals whose d ln m/d ln V was 1 or more, another meta-GGA found no magnetic order in half, and typically differed by a factor of two in the rest."}, "notes": ["The values leave out spin–orbit coupling."], "caution": "The crystal's structure or ground state is in some doubt; see the notes after the results.", "values": {"log_moment_slope_with_log_volume": 2.79, "hydrostatic_bulk_modulus_GPa": 191}, "structure": {"cell": {"a": 3.63, "c": 14.216}, "sites": [["Ni", "4e", 0, 0, 0.2495], ["Pt", "2a", 0, 0, 0], ["Cu", "2b", 0, 0, 0.5], ["Cu", "8g", 0, 0.5, 0.1315]], "relaxed_in": "r²SCAN", "starting_structure": "a calculated one from the Alexandria database"}, "ground_state": {"method": "r²SCAN", "program": "dft", "energy_above_hull_meV_per_atom": 56, "magnetic_order": "ferromagnetic", "kind_of_order_is_decided_in_this_method": false}, "notes_on_the_results": {"notes": ["With 2% less and more volume (steps of 0.02 in ln V), and the shape and atoms relaxed, in the same magnetic order, the pressure changes by +4.01 and −3.62 GPa, which is a bulk modulus of 191 GPa. Each 1% of volume changes a by 0.33% and c by 0.34%.", "The integral of the spin density's size, which is 0.09 μB per atom, changes by −5.55% when squeezed and by +5.59% when stretched, so d ln m/d ln V is 2.79. The net moment changes by −0.024 and +0.024 μB per formula unit.", "The remaining notes are on the crystal's structure and ground state.", "The magnetic order is undecided, since the lowest states are too close to rank with confidence. DFT often gives a metal weak moments that the real one lacks, so this one's may not be real."]}, "run_times": {"this_property": ["r²SCAN relaxation in a fixed cell, 7 runs (8 atoms, 1,125 k-points, spin-polarised): from 15 s (1 step) to 42 s (3 steps) on 16 vCPUs, summing to 2.5 min."]}}